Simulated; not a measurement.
{"formula": "NbRhGe", "space_group": "F-43m", "property": "orbital make-up of the electronic states", "method": {"name": "r²SCAN, with Löwdin's projections of the states", "program": "our DFT code", "known_error": "In our tests on 61 crystals, our DFT code and VASP agreed within 0.05 eV on a centre and 1 point on a share nine times in ten, but another choice of orbitals often changes a share by 10 to 60% of itself, and typically moves a centre by 0.1 eV, or by 0.3 for an early metal's d and 0.7 for a metal's p."}, "notes": ["Our DFT code projects the states on free atoms' orbitals, made orthogonal by Löwdin's method, and our own script averages over energy, so counts and shares are approximate.", "A shell's centre is the mean energy of the middle 80% of its filled states, over all its element's atoms, and its marks are the means around their 10% and 90% points. Its count includes its share of the bonds, so a formally empty shell has one too.", "Energies are from the valence-band top, and states are counted down to −12 eV, or −17 for Nb 4d, Ge 4s and Ge 4p. A shell may have gaps between its marks, so its centre is a mean and needn't be a level. Weight in a distant band can pull a mark far out, and the centre too.", "The shares of the highest filled and the lowest empty state are means over any states that are degenerate with them. Those within 0.3 eV can differ, since a flatter band nearby can outweigh that state.", "The rest of the states lies in shells that aren't named, such as most elements' outer s, or in no orbital, as between the atoms. Most metals' empty p shells aren't projected on, so their neighbours' counts and shares take in part of that weight.", "The remaining notes are on the crystal's structure and ground state.", "In an intermetallic compound, boride, carbide or silicide of a transition metal, the gap in r²SCAN can be too wide as well as too narrow."], "caution": "The crystal's structure or ground state is in some doubt; see the notes after the results.", "structure": {"cell": {"a": 5.94}, "sites": [["Nb", "4a", 0, 0, 0], ["Rh", "4c", 0.25, 0.25, 0.25], ["Ge", "4b", 0.5, 0.5, 0.5]], "relaxed_in": "r²SCAN", "starting_structure": "a guess, made by putting other elements into a known structure and scaling its cell"}, "values": {"filled_shells": {"Nb 4d": {"electrons_per_atom": 4.0, "centre_eV": -2.08, "lower_mark_eV": -5.3, "upper_mark_eV": -0.4}, "Rh 4d": {"electrons_per_atom": 8.2, "centre_eV": -3.09, "lower_mark_eV": -4.5, "upper_mark_eV": -1.5}, "Ge 4s": {"electrons_per_atom": 1.4, "centre_eV": -8.67, "lower_mark_eV": -9.4, "upper_mark_eV": -4.3}, "Ge 4p": {"electrons_per_atom": 3.0, "centre_eV": -2.68, "lower_mark_eV": -4.8, "upper_mark_eV": -0.4}}, "shares_within_0.3_eV_of_the_valence_band_top_percent": {"Nb 4d": 35, "Ge 4p": 33, "Rh 4d": 28, "the rest": 5}, "shares_within_0.3_eV_of_the_conduction_band_bottom_percent": {"Nb 4d": 90, "Ge 4p": 6, "Rh 4d": 2, "the rest": 2}, "shares_of_the_highest_filled_state_percent": {"Ge 4p": 67, "Rh 4d": 22, "Nb 4d": 6, "the rest": 5}, "shares_of_the_lowest_empty_state_percent": {"Nb 4d": 99, "the rest": 1}}, "ground_state": {"method": "r²SCAN", "program": "our DFT code", "energy_above_hull_meV_per_atom": 7, "magnetic_order": "none"}, "notes_on_the_results": {"notes": ["The remaining notes are on the crystal's structure and ground state.", "The crystal lies 7 meV per atom above another structure of this formula, one from the Materials Project in space group Pnma."]}, "run_times": {"this_property": ["Our DFT code, r²SCAN single point with density of states (3 atoms, 7×7×7 k-mesh, 16×16×16 k-mesh for the density of states): 10 s on 4 vCPUs (AMD EPYC)."]}}